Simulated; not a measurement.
{"formula": "Ba4Cr2NbS9", "space_group": "P321", "property": "relaxed structure and formation energy", "method": {"name": "r²SCAN", "program": "dft", "known_error": "On compounds other than oxides and halides in our tests, it missed measured formation enthalpies by 0.06 eV per atom and volumes by 1.6% on average. Its competing phases and elements may have used any of our builds. Put on one zero, their energies agreed within 0.13 meV per atom in nine of ten, but about one magnetic run in fifty ended in another state."}, "notes": ["A learned potential took the relaxation's first steps, and DFT finished it. No distortion of lower symmetry was looked for, except any that an order of spins or orbitals brings, so the crystal may be unstable against one.", "The hull is built from a list of measured and predicted phases of these elements, in the same method. Most of those were relaxed by a learned potential and then loosely by DFT, which in a few left the potential's cell as it was.", "In our tests the cohesive energies of 22 transition metals missed by 0.4 eV per atom on average, and a compound carries its elements' errors in proportion.", "A label such as Ba1 counts that element's sites, in the structure's order.", "Our list of phases has no other structure of this formula, so none was compared.", "r²SCAN can choose the wrong magnetic order, or give one to a crystal that really has none."], "caution": "Some of these results are doubtful; see the notes after them.", "structure": {"cell": {"a": 11.971, "c": 9.377}, "sites": [["Ba", "3e", 0.3782, 0, 0], ["Ba", "3f", 0.3168, 0, 0.5], ["Ba", "6g", 0.0444, 0.7072, 0.2433], ["Cr", "2c", 0, 0, 0.3336], ["Cr", "2d", "1/3", "2/3", 0.101], ["Cr", "2d", "1/3", "2/3", 0.4356], ["Nb", "1a", 0, 0, 0], ["Nb", "2d", "1/3", "2/3", 0.7554], ["S", "3f", 0.8444, 0, 0.5], ["S", "6g", 0.014, 0.1648, 0.8234], ["S", "6g", 0.1643, 0.5196, 0.2671], ["S", "6g", 0.188, 0.6889, 0.5878], ["S", "6g", 0.1872, 0.6877, 0.9416]], "relaxed_in": "r²SCAN", "before_relaxation": {"source": "a guess, made by putting other elements into another crystal's structure, and relaxing or resizing it with learned potentials", "space_group": "P321", "cell": {"a": 12.005, "c": 9.346}, "sites": [["Ba", "3e", 0.3793, 0, 0], ["Ba", "3f", 0.3159, 0, 0.5], ["Ba", "6g", 0.0456, 0.7087, 0.2396], ["Cr", "2c", 0, 0, 0.3345], ["Cr", "2d", "1/3", "2/3", 0.1033], ["Cr", "2d", "1/3", "2/3", 0.4422], ["Nb", "1a", 0, 0, 0], ["Nb", "2d", "1/3", "2/3", 0.747], ["S", "3f", 0.8441, 0, 0.5], ["S", "6g", 0.0151, 0.1659, 0.8219], ["S", "6g", 0.164, 0.5202, 0.2687], ["S", "6g", 0.1858, 0.6881, 0.5858], ["S", "6g", 0.1867, 0.6881, 0.9412]]}}, "values": {"formation_energy_eV_per_atom": -1.825, "energy_above_hull_meV_per_atom": 0, "cohesive_energy_eV_per_atom": 4.83, "band_gap_eV": 0.57, "gap_is_direct": false, "least_direct_gap_eV": 0.82, "density_g_per_cm3": 4.43, "volume_Å3_per_atom": 24.24, "magnetic_order": "ferrimagnetic", "kind_of_order_is_decided_in_this_method": false, "net_moment_μB_per_formula_unit": 1.67, "dimensions_of_bonding": 3, "is_polar": false, "nearest_neighbours_Å": {"Cr–S": 2.37, "Nb–S": 2.46, "Ba–S": 3.08}, "neighbours": {"Ba1": "8 S at 3.11 to 3.31 Å", "Ba2": "10 S at 3.12 to 3.94 Å", "Ba3": "9 S at 3.08 to 3.72 Å", "Cr1 and Cr2": "6 S at 2.40 to 2.46 Å [CrS₆ octahedron, angles 83 to 98°]", "Cr3": "6 S (3 at 2.37 and 3 at 2.48 Å) and 1 Nb at 3.00 Å [CrS₆ octahedron, angles 84 to 95°]", "Nb1": "6 S at 2.52 Å [NbS₆ trigonal prism]", "Nb2": "6 S (3 at 2.46 and 3 at 2.57 Å) and 1 Cr at 3.00 Å [NbS₆ trigonal prism]", "S1 and S3": "2 Cr at 2.43 to 2.48 Å (79 to 80° apart) and 4 Ba at 3.11 to 3.28 Å", "S2 and S4": "1 Cr at 2.37 to 2.40 Å, 1 Nb at 2.46 to 2.52 Å (Cr–S–Nb 77 to 79°) and 4 Ba at 3.08 to 3.94 Å", "S5": "1 Cr at 2.41 Å, 1 Nb at 2.57 Å (Cr–S–Nb 81°) and 4 Ba at 3.16 to 3.37 Å"}, "shortest_distances_of_other_pairs_Å": {"Cr–Cr": 3.12, "Ba–Cr": 3.87}, "lowest_mixture_of_other_formulas": [{"formula": "BaCr2S4", "space_group": "Pmmn", "share_of_atoms": 0.438, "formation_energy_eV_per_atom": -1.477, "structure_is_by_analogy": true}, {"formula": "BaS", "space_group": "Fm-3m", "share_of_atoms": 0.275, "formation_energy_eV_per_atom": -2.428, "structure_is_from": "the Materials Project"}, {"formula": "Ba3Nb2S8", "space_group": "R-3m", "share_of_atoms": 0.163, "formation_energy_eV_per_atom": -1.771, "structure_is_from": "our own calculations"}, {"formula": "BaNb3S6", "space_group": "P6_3/mcm", "share_of_atoms": 0.125, "formation_energy_eV_per_atom": -1.613, "structure_is_by_analogy": true}], "energy_above_that_mixture_meV_per_atom": -22}, "notes_on_the_results": {"notes": ["Through its 8 S, Ba1 shares faces with 4 Ba and 2 Cr, edges with 4 Ba and 3 Nb, and corners with 4 Ba and 4 Cr. Through its 10 S, Ba2 shares faces with 6 Ba and 4 Cr, edges with 2 Ba and 2 Nb, and corners with 6 Ba, 2 Cr and 2 Nb. Through its 9 S, Ba3 shares faces with 6 Ba and 3 Cr, edges with 2 Ba and 2 Nb, and corners with 4 Ba, 3 Cr and 2 Nb. Through its 6 S, each Cr shares faces with 6 Ba, 1 Cr and 1 Nb, and corners with 6 Ba. Through its 6 S, each Nb shares faces with 2 Cr, edges with 9 Ba, and corners with 6 Ba.", "The formation energy is relative to bcc Ba, antiferromagnetic bcc Cr, bcc Nb and orthorhombic S₈.", "The relaxed crystal is itself among the listed phases, one built by analogy with a form of Ba₄Cr₂US₉.", "The magnetic order is undecided, since the lowest states are too close to rank with confidence.", "The band gap is indirect, from A to K. Both edges of the gap belong to the minority spin. The least direct gap within one spin lies at L.", "Without a U, the gap in r²SCAN of a compound with moments on an open d shell can be several times too narrow."]}, "run_times": {"relaxation_and_ground_state": ["The learned potential PET-OMat, first guess at the structure, which DFT may not use (48 atoms): 13 s on 4 vCPUs (AMD EPYC).", "r²SCAN single point, 40 runs (spin-polarised): from 73 s (48 atoms, 9 k-points) to 27 min (96 atoms, 24 k-points, light settings) on 16 vCPUs, summing to 6.0 h.", "r²SCAN relaxation, 3 runs (spin-polarised): from 74 s (48 atoms, 3×3×3 k-mesh, 6 steps) to 5.1 min (96 atoms, 18 k-points, 7 steps) on 16 vCPUs (AMD EPYC), summing to 8.1 min.", "r²SCAN single point, 79 runs: from 17 s (48 atoms, 3×3×3 k-mesh, spin-polarised, light settings) to 3.2 min (96 atoms, 24 k-points, spin-polarised, light settings) on 16 vCPUs (AMD EPYC), summing to 96 min.", "r²SCAN relaxation, 5 runs (spin-polarised): from 11 min (48 atoms, 3×3×3 k-mesh, 8 steps) to 84 min (96 atoms, 12 k-points, 8 steps) on 16 vCPUs (AMD EPYC), summing to 2.9 h.", "r²SCAN single point with band energies, 2 runs (48 atoms, 48 k-points, spin-polarised): 2.3 min (bands at 38 k-points) and 3.6 min (bands at 52 k-points) on 16 vCPUs (AMD EPYC).", "Together these used 171 vCPU-hours."]}}